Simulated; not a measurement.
{"formula": "Be2GeO4", "space_group": "R-3", "property": "spin–orbit splittings at the band edges", "method": {"name": "r²SCAN with spin–orbit coupling", "program": "dft", "known_error": "In our tests on 11 semiconductors with no atom heavier than tellurium, r²SCAN's split-off energies were typically 5% under the measured ones (in Carrier and Wei, arXiv:cond-mat/0403409), while its gaps are usually too narrow, and its spin splittings have had only one test against measurement (Sakano et al., arXiv:1205.3005)."}, "notes": ["The bands, and so the gap, were made self-consistent with spin–orbit coupling, with no atom moved.", "The crystal has an inversion, which with time reversal keeps every level twofold, so no band's spins are split.", "The remaining notes are on the crystal's structure and ground state.", "The gap in r²SCAN is typically 20 to 30% too narrow, by our tests."], "values": {"r²SCAN_gap_without_the_coupling_eV": 4.96, "r²SCAN_gap_with_the_coupling_eV": 4.96, "valence_top_at": "Γ", "conduction_bottom_at": "Γ", "valence_spin_splitting_meV": 0, "valence_spin_splitting_coefficient_α_eV_Å": 0, "conduction_spin_splitting_meV": 0, "conduction_spin_splitting_coefficient_α_eV_Å": 0}, "structure": {"cell": {"a": 12.751, "c": 8.436}, "sites": [["Be", "18f", 0.0146, 0.2086, 0.4156], ["Be", "18f", 0.02, 0.2138, 0.085], ["Ge", "18f", 0.0182, 0.2129, 0.7502], ["O", "18f", 0.0021, 0.6612, 0.2499], ["O", "18f", 0.0811, 0.2059, 0.25], ["O", "18f", 0.0897, 0.2098, 0.5746], ["O", "18f", 0.0946, 0.2136, 0.9247]], "relaxed_in": "r²SCAN", "starting_structure": "a calculated one from the Materials Project"}, "ground_state": {"method": "r²SCAN", "program": "dft", "energy_above_hull_meV_per_atom": 0, "magnetic_order": "none"}, "notes_on_the_results": {"notes": ["Without the coupling, neither edge is a threefold level that lies clear of the other bands, so no split-off energy is given."]}, "run_times": {"this_property": ["r²SCAN+SOC single point with band energies (42 atoms, 3×3×3 k-mesh, with a search for the band edges over many further k-points): 11 s on 16 vCPUs (AMD EPYC)."]}}